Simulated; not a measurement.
{"formula": "Sc5Hf2Zr5", "space_group": "P-1", "property": "Bader charges", "method": {"name": "r²SCAN, with Bader's analysis of the density", "program": "our DFT code", "known_error": "In our tests on over 100 crystals, our DFT code's and VASP's mean charges of an element differed by 0.01 e in the median, and by about 0.3 e at most, in perchlorates, where our DFT code's match a calculation with all the electrons."}, "notes": ["Sites are numbered by element in the order of the structure's list, and are given only where an element's atoms differ by 0.05 e or more.", "A Bader charge is not an oxidation state: in a salt it's usually smaller, and in an alloy it also counts how the atoms share the space.", "Our own script averages the atoms' charges, and gives any maximum of the density on a bond between two like atoms of a non-metal or metalloid to those atoms.", "Electrons between the atoms, as in an electride, count as an atom's unless the density has a maximum there.", "The values leave out spin–orbit coupling."], "structure": {"cell": {"a": 5.633, "b": 5.634, "c": 10.299, "alpha": 89.92, "beta": 89.86, "gamma": 60.03}, "sites": [["Sc", "1a", 0, 0, 0], ["Sc", "2i", 0.0004, 0.6668, 0.2488], ["Sc", "2i", 0.3384, 0.3293, 0.5001], ["Hf", "2i", 0.3343, 0.9989, 0.2481], ["Zr", "1b", 0, 0, 0.5], ["Zr", "2i", 0.3345, 0.6673, 0.7518], ["Zr", "2i", 0.3438, 0.3261, 0.9997]], "relaxed_in": "r²SCAN", "starting_structure": "a calculated one from the Alexandria database"}, "values": {"mean_charges_e": {"Sc": 1.1, "Hf": -1.49, "Zr": -0.51}, "charges_of_unlike_sites_e": {"Sc1": 1.15, "Sc2": 1.11, "Sc3": 1.07, "Zr1": -0.84, "Zr2": -0.58, "Zr3": -0.26}, "mean_basin_volumes_Å3": {"Sc": 14.5, "Hf": 34.7, "Zr": 28.2}}, "ground_state": {"method": "r²SCAN", "program": "our DFT code", "energy_above_hull_meV_per_atom": 58, "magnetic_order": "none"}, "run_times": {"this_property": ["Our DFT code, r²SCAN single point with Bader charges (12 atoms, 360 k-points): 35 s on 16 vCPUs (AMD EPYC)."]}}